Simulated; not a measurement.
{"formula": "BaCu2Se2", "space_group": "Pnma", "property": "point defect", "of": {"defect": "K on Ba's site"}, "method": {"name": "HSE06 supercell at one k-point, with the atoms held where r²SCAN left them after a search in PBEsol, and corrected for its size", "program": "VASP 6.6.1, with our DFT code for the band gap and the permittivities, and pydefect 0.10.1 for the correction"}, "notes": ["Charges from +1 to −1 were calculated, in a supercell of 60 atoms whose images lie 9.6 Å apart. There, at one mean-value k-point, away from Γ, VASP relaxed eight defect structures with PBEsol, and then, with r²SCAN, the best at each charge that the defect held. A relaxation stops, often at its first step in the second functional, once it is predicted to gain under 4 meV more in the first or 8 meV in the second, and that gain is counted. One that runs out of steps may have up to 50 meV left. The size correction (after Kumagai and Oba) uses a static permittivity of 15.8 to 17.5 by axis.", "Only the nearest neighbours are listed, so longer bonds may be left out.", "A shallow level's depth isn't the hybrid's own, since the model takes its mass and permittivity from the study in r²SCAN.", "The remaining notes are on the crystal's structure and ground state.", "r²SCAN puts Cu's and Ag's filled d levels too high, so such a compound's gap is typically 0.6 to 1.1 eV too narrow, and can close."], "caution": "Some of these results are doubtful; see the notes after them.", "structure": {"cell": {"a": 9.576, "b": 4.198, "c": 10.783}, "sites": [["Ba", "4c", 0.2414, 0.25, 0.1772], ["Cu", "4c", 0.0555, 0.25, 0.8885], ["Cu", "4c", 0.0783, 0.25, 0.4572], ["Se", "4c", 0.341, 0.25, 0.4608], ["Se", "4c", 0.4788, 0.25, 0.8309]], "relaxed_in": "r²SCAN", "starting_structure": "a measured one from the Crystallography Open Database"}, "values": {"host_band_gap_eV": 1.69, "stable_charges": [0, -1], "transition_levels": [{"charges": "0/-1", "above_valence_band_eV": 0.03, "below_conduction_band_eV": 1.66, "kind": "shallow acceptor"}]}, "ground_state": {"method": "r²SCAN", "program": "our DFT code", "energy_above_hull_meV_per_atom": 1, "magnetic_order": "none"}, "notes_on_the_results": {"notes": ["VASP then ran HSE06 on two of the defect's structures and on the perfect cell, with the atoms held. Those are the states that were stable in r²SCAN or might become so, and the hybrid hasn't tested any other charge. The valence-band top is the perfect cell's highest level, moved by r²SCAN's step from its k-point to the true top, and the gap of 1.7 eV is HSE06's by our DFT code.", "As the Fermi level rises through the gap, the defect's charge goes from 0 to −1. (0/−1) is shallow: no deeper state of its hole was found, and a hydrogen-like model with a calculated band mass of 0.51 free-electron masses binds it by roughly 0.025 eV. No positive state was found to be stable in the gap.", "Counting from the valence-band top, the study from r²SCAN's energies, in the same gap, has (0/−1) shallow, about 0.025 eV from the valence-band top by a hydrogen-like model.", "At a charge of −1, it has 7 Se at 3.19 to 3.43 Å and 9 Cu at 3.38 to 3.67 Å, where Ba had 7 Se at 3.20 to 3.41 Å and 9 Cu at 3.40 to 3.66 Å.", "In HSE06 some of the charge is in a band at a charge of 0, so that state is left out.", "These further numbers aren't settled. A state at a charge of 0 isn't counted, since some of the charge is in a band. If it is counted, then by HSE06's own states, at 0 and −1, (0/−1) lies 0.02 eV above the valence-band top. The energy of so spread a hole depends on the cell. At its one k-point, the perfect crystal's highest filled level lies 0.22 eV below the valence-band top, and the hole gains up to 0.10 eV by exchange with itself.", "The remaining notes are on the crystal's structure and ground state.", "An estimate puts this formula's other structure higher. It rests on a stored DFT result in our DFT code's r²SCAN+D3, shifted by a fit to the scale of our DFT code's r²SCAN. Only the shift depends on a structure that a learned potential relaxed."], "on_the_method": {"known_error": "Only two deep acceptors' levels were checked, which were 0.06 and 0.13 eV deeper than measured."}}, "run_times": {"this_property": ["Our DFT code, r²SCAN single point (20 atoms, 24 k-points): 17 s on 4 vCPUs (AMD EPYC).", "Our DFT code, HSE06 single point (20 atoms, 63 k-points): 2.5 min on 32 vCPUs (AMD EPYC).", "Our DFT code, r²SCAN single point with band energies (20 atoms, 63 k-points, bands at 4 k-points): 33 s on 4 vCPUs (AMD EPYC).", "Our DFT code, r²SCAN DFPT Γ-point phonons, permittivity and Born charges with their ground state (20 atoms, 60 k-points, 220-point k-mesh for the density and further k-points of its own for the field's response): 11 min on 16 vCPUs (AMD EPYC).", "pydefect, finite-size charge corrections, 8 runs: 2 to 4 s each on 4 vCPUs (Intel Xeon), summing to 23 s.", "Its runs, timed or not, include those on the perfect crystal, and the semilocal search for the defect's structures."]}}